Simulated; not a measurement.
{"series": "elimination from an adsorbed fragment, as the cover of the other sites changes (reaction: SiH₂* → Si* + H₂(g); crystal: Ge; face: (001)-2×1; bridging neighbouring atoms of two dimers in one row (Ge and Ge))", "what_changes": "the cover of the other sites", "about": "These values are gathered from the members' own records, and the series may have further members that aren't given here. A pair of members is compared in the methods that have both. The methods disagree on it if two put it in opposite orders, each by more than any stated margin, and it's otherwise too close to tell if one is within that margin. Signs are counted likewise. A percentage is null where the mean size is within the margin. Agreement between methods doesn't show that they're right.", "quantities": [{"quantity": "the barrier from the lowest earlier minimum on the surface to the saddle, in eV", "methods_and_checks": [{"for": ["H"], "about": "Plane-wave PAW DFT on slabs in the DFT code, with no zero-point terms. A learned potential proposed the structures, r²SCAN+rVV10 converged them, and any other method is a single point on those. This sort of step hasn't been checked against measurements. Where 17 of our saddles' energies from the gas were set against experiments, mostly for small molecules on silicon and metals, r²SCAN+rVV10 was off by 0.38 eV on average (70% of their mean size), and too low in 16. On the same structures the error was 0.30 eV (55%) in rev-vdW-DF2, 0.28 eV (51%) in RPBE. RPBE has no dispersion term, so can put a state that dispersion binds, as it does a large adsorbed molecule, far too high. The methods' agreement is therefore also counted without it. A value “on a cluster” is a hybrid's on the slab, corrected to the named method on a cluster that is cut from it, and so isn't independent of that hybrid's."}, {"for": ["none"], "about": "Plane-wave PAW DFT on slabs in the DFT code, with no zero-point terms. A learned potential proposed the structures, r²SCAN+rVV10 converged them, and any other method is a single point on those. This sort of step hasn't been checked against measurements. Where 17 of our saddles' energies from the gas were set against experiments, mostly for small molecules on silicon and metals, r²SCAN+rVV10 was off by 0.38 eV on average (70% of their mean size), and too low in 16. On the same structures the error was 0.30 eV (55%) in rev-vdW-DF2, 0.28 eV (51%) in RPBE. RPBE has no dispersion term, so can put a state that dispersion binds, as it does a large adsorbed molecule, far too high. The methods' agreement is therefore also counted without it."}], "members": [{"member": "H", "r²SCAN+rVV10": 1.96, "CCSD(T) on a cluster": 2.14, "HSE06-D3(BJ)": 1.99, "rev-vdW-DF2": 1.84, "RPBE": 1.86, "ωB97M-V": 2.1}, {"member": "none", "r²SCAN+rVV10": 1.92, "HSE06-D3(BJ)": 1.95, "rev-vdW-DF2": 1.79, "RPBE": 1.82}], "agreement": {"margin": 0.03, "all methods but CCSD(T) on a cluster and RPBE": {"on_each_member's_sign": {"agree": 2, "disagree": 0}, "on_each_pair's_order": {"agree": 1, "disagree": 0}}, "all methods": {"on_each_member's_sign": {"agree": 2, "disagree": 0}, "on_each_pair's_order": {"agree": 1, "disagree": 0}}, "HSE06-D3(BJ) against r²SCAN+rVV10": {"on_each_member's_sign": {"agree": 2, "disagree": 0}, "on_each_pair's_order": {"agree": 1, "disagree": 0}, "mean_difference": 0.03, "mean_absolute_difference_as_percent_of_the_mean_size": 1.5, "mean_absolute_difference_in_changes_between_members_as_percent_of_their_mean_size": 0.0}, "rev-vdW-DF2 against r²SCAN+rVV10": {"on_each_member's_sign": {"agree": 2, "disagree": 0}, "on_each_pair's_order": {"agree": 1, "disagree": 0}, "mean_difference": -0.125, "mean_absolute_difference_as_percent_of_the_mean_size": 6.4, "mean_absolute_difference_in_changes_between_members_as_percent_of_their_mean_size": 25.0}, "RPBE against r²SCAN+rVV10": {"on_each_member's_sign": {"agree": 2, "disagree": 0}, "on_each_pair's_order": {"agree": 1, "disagree": 0}, "mean_difference": -0.1, "mean_absolute_difference_as_percent_of_the_mean_size": 5.2, "mean_absolute_difference_in_changes_between_members_as_percent_of_their_mean_size": 0.0}}}, {"quantity": "the largest rise on the whole way from the reactants to the products, any desorption included, in eV", "methods_and_checks": [{"for": ["H"], "about": "Plane-wave PAW DFT on slabs in the DFT code, with no zero-point terms. A learned potential proposed the structures, r²SCAN+rVV10 converged them, and any other method is a single point on those. This sort of step hasn't been checked against measurements. Where 17 of our saddles' energies from the gas were set against experiments, mostly for small molecules on silicon and metals, r²SCAN+rVV10 was off by 0.38 eV on average (70% of their mean size), and too low in 16. On the same structures the error was 0.30 eV (55%) in rev-vdW-DF2, 0.28 eV (51%) in RPBE. RPBE has no dispersion term, so can put a state that dispersion binds, as it does a large adsorbed molecule, far too high. The methods' agreement is therefore also counted without it. A value “on a cluster” is a hybrid's on the slab, corrected to the named method on a cluster that is cut from it, and so isn't independent of that hybrid's."}, {"for": ["none"], "about": "Plane-wave PAW DFT on slabs in the DFT code, with no zero-point terms. A learned potential proposed the structures, r²SCAN+rVV10 converged them, and any other method is a single point on those. This sort of step hasn't been checked against measurements. Where 17 of our saddles' energies from the gas were set against experiments, mostly for small molecules on silicon and metals, r²SCAN+rVV10 was off by 0.38 eV on average (70% of their mean size), and too low in 16. On the same structures the error was 0.30 eV (55%) in rev-vdW-DF2, 0.28 eV (51%) in RPBE. RPBE has no dispersion term, so can put a state that dispersion binds, as it does a large adsorbed molecule, far too high. The methods' agreement is therefore also counted without it."}], "members": [{"member": "H", "r²SCAN+rVV10": 1.96, "CCSD(T) on a cluster": 2.14, "HSE06-D3(BJ)": 1.99, "rev-vdW-DF2": 1.84, "RPBE": 1.86, "ωB97M-V": 2.1}, {"member": "none", "r²SCAN+rVV10": 1.92, "HSE06-D3(BJ)": 1.95, "rev-vdW-DF2": 1.79, "RPBE": 1.82}], "agreement": {"margin": 0.03, "all methods but CCSD(T) on a cluster and RPBE": {"on_each_member's_sign": {"agree": 2, "disagree": 0}, "on_each_pair's_order": {"agree": 1, "disagree": 0}}, "all methods": {"on_each_member's_sign": {"agree": 2, "disagree": 0}, "on_each_pair's_order": {"agree": 1, "disagree": 0}}, "HSE06-D3(BJ) against r²SCAN+rVV10": {"on_each_member's_sign": {"agree": 2, "disagree": 0}, "on_each_pair's_order": {"agree": 1, "disagree": 0}, "mean_difference": 0.03, "mean_absolute_difference_as_percent_of_the_mean_size": 1.5, "mean_absolute_difference_in_changes_between_members_as_percent_of_their_mean_size": 0.0}, "rev-vdW-DF2 against r²SCAN+rVV10": {"on_each_member's_sign": {"agree": 2, "disagree": 0}, "on_each_pair's_order": {"agree": 1, "disagree": 0}, "mean_difference": -0.125, "mean_absolute_difference_as_percent_of_the_mean_size": 6.4, "mean_absolute_difference_in_changes_between_members_as_percent_of_their_mean_size": 25.0}, "RPBE against r²SCAN+rVV10": {"on_each_member's_sign": {"agree": 2, "disagree": 0}, "on_each_pair's_order": {"agree": 1, "disagree": 0}, "mean_difference": -0.1, "mean_absolute_difference_as_percent_of_the_mean_size": 5.2, "mean_absolute_difference_in_changes_between_members_as_percent_of_their_mean_size": 0.0}}}, {"quantity": "the reaction energy, in eV", "methods_and_checks": [{"for": ["H"], "about": "Plane-wave PAW DFT on slabs in the DFT code, with no zero-point terms. A learned potential proposed the structures, r²SCAN+rVV10 converged them, and any other method is a single point on those. This sort of step hasn't been checked against measurements. Where 17 of our saddles' energies from the gas were set against experiments, mostly for small molecules on silicon and metals, r²SCAN+rVV10 was off by 0.38 eV on average (70% of their mean size), and too low in 16. On the same structures the error was 0.30 eV (55%) in rev-vdW-DF2, 0.28 eV (51%) in RPBE. RPBE has no dispersion term, so can put a state that dispersion binds, as it does a large adsorbed molecule, far too high. The methods' agreement is therefore also counted without it. A value “on a cluster” is a hybrid's on the slab, corrected to the named method on a cluster that is cut from it, and so isn't independent of that hybrid's."}, {"for": ["none"], "about": "Plane-wave PAW DFT on slabs in the DFT code, with no zero-point terms. A learned potential proposed the structures, r²SCAN+rVV10 converged them, and any other method is a single point on those. This sort of step hasn't been checked against measurements. Where 17 of our saddles' energies from the gas were set against experiments, mostly for small molecules on silicon and metals, r²SCAN+rVV10 was off by 0.38 eV on average (70% of their mean size), and too low in 16. On the same structures the error was 0.30 eV (55%) in rev-vdW-DF2, 0.28 eV (51%) in RPBE. RPBE has no dispersion term, so can put a state that dispersion binds, as it does a large adsorbed molecule, far too high. The methods' agreement is therefore also counted without it."}], "members": [{"member": "H", "r²SCAN+rVV10": 1.26, "CCSD(T) on a cluster": 1.31, "HSE06-D3(BJ)": 1.27, "rev-vdW-DF2": 1.04, "RPBE": 0.99, "ωB97M-V": 1.38}, {"member": "none", "r²SCAN+rVV10": 1.17, "HSE06-D3(BJ)": 1.17, "rev-vdW-DF2": 0.94, "RPBE": 0.88}], "agreement": {"margin": 0.03, "all methods but CCSD(T) on a cluster and RPBE": {"on_each_member's_sign": {"agree": 2, "disagree": 0}, "on_each_pair's_order": {"agree": 1, "disagree": 0}}, "all methods": {"on_each_member's_sign": {"agree": 2, "disagree": 0}, "on_each_pair's_order": {"agree": 1, "disagree": 0}}, "HSE06-D3(BJ) against r²SCAN+rVV10": {"on_each_member's_sign": {"agree": 2, "disagree": 0}, "on_each_pair's_order": {"agree": 1, "disagree": 0}, "mean_difference": 0.005, "mean_absolute_difference_as_percent_of_the_mean_size": 0.4, "mean_absolute_difference_in_changes_between_members_as_percent_of_their_mean_size": 11.1}, "rev-vdW-DF2 against r²SCAN+rVV10": {"on_each_member's_sign": {"agree": 2, "disagree": 0}, "on_each_pair's_order": {"agree": 1, "disagree": 0}, "mean_difference": -0.225, "mean_absolute_difference_as_percent_of_the_mean_size": 18.5, "mean_absolute_difference_in_changes_between_members_as_percent_of_their_mean_size": 11.1}, "RPBE against r²SCAN+rVV10": {"on_each_member's_sign": {"agree": 2, "disagree": 0}, "on_each_pair's_order": {"agree": 1, "disagree": 0}, "mean_difference": -0.28, "mean_absolute_difference_as_percent_of_the_mean_size": 23.0, "mean_absolute_difference_in_changes_between_members_as_percent_of_their_mean_size": 22.2}}}]}